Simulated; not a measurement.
{"formula": "Mg3Ag4In2", "space_group": "P-3m1", "property": "relaxed structure and formation energy", "method": {"name": "r²SCAN", "program": "dft", "known_error": "On alloys and other crystals with few anions or none in our tests, it missed measured formation enthalpies by 0.05 eV per atom and volumes by 1.5% on average. Its competing phases and elements may have used one too. Put on one zero, their energies agreed within 0.13 meV per atom in nine of ten, but about one magnetic run in fifty ended in another state."}, "notes": ["A learned potential took the relaxation's first steps, and DFT finished it. No distortion of lower symmetry was looked for, except any that an order of spins or orbitals brings, so the crystal may be unstable against one.", "The hull is built from a list of measured and predicted phases of these elements, in the same method. Most of those were relaxed by a learned potential and then loosely by DFT, which in a few left the potential's cell as it was.", "In our tests the cohesive energies of 22 transition metals missed by 0.4 eV per atom on average, and a compound carries its elements' errors in proportion.", "The states at the Fermi level are averaged over about 0.1 eV.", "A label such as Mg1 counts that element's sites, in the structure's order.", "The formation energy is relative to hcp Mg, fcc Ag and tetragonal In.", "Our list of phases has no other structure of this formula, so none was compared."], "structure": {"cell": {"a": 4.738, "c": 8.77}, "sites": [["Mg", "1a", 0, 0, 0], ["Mg", "2d", "1/3", "2/3", 0.4241], ["Ag", "2c", 0, 0, 0.34], ["Ag", "2d", "1/3", "2/3", 0.1022], ["In", "2d", "1/3", "2/3", 0.7752]], "relaxed_in": "r²SCAN", "before_relaxation": {"source": "a calculated one from the Alexandria database", "space_group": "P-3m1", "cell": {"a": 4.793, "c": 8.814}, "sites": [["Mg", "1a", 0, 0, 0], ["Mg", "2d", "1/3", "2/3", 0.4248], ["Ag", "2c", 0, 0, 0.3405], ["Ag", "2d", "1/3", "2/3", 0.101], ["In", "2d", "1/3", "2/3", 0.7741]]}}, "values": {"formation_energy_eV_per_atom": -0.152, "energy_above_hull_meV_per_atom": 20, "cohesive_energy_eV_per_atom": 2.53, "band_gap_eV": 0.0, "states_at_fermi_level_per_eV_per_atom": 0.2, "unenhanced_sommerfeld_coefficient_mJ_per_K2_per_mol_of_atoms": 0.48, "density_g_per_cm3": 7.15, "volume_Å3_per_atom": 18.94, "magnetic_order": "none", "dimensions_of_bonding": 3, "is_polar": false, "nearest_neighbours_Å": {"Ag–Ag": 2.81, "Mg–Ag": 2.82, "Ag–In": 2.87}, "neighbours": {"Mg1": "8 Ag (6 at 2.88 and 2 at 2.98 Å) and 6 In at 3.37 Å", "Mg2": "4 Ag (1 at 2.82 and 3 at 2.83 Å), 3 Mg at 3.04 Å and 4 In (1 at 3.08 and 3 at 3.25 Å)", "Ag1": "1 Ag at 2.81 Å, 4 Mg (3 at 2.83 and 1 at 2.98 Å) and 3 In at 2.92 Å", "Ag2": "4 Mg (1 at 2.82 and 3 at 2.88 Å), 4 In (1 at 2.87 and 3 at 2.94 Å) and 3 Ag at 3.27 Å", "In": "7 Ag (1 at 2.87, 3 at 2.92 and 3 at 2.94 Å) and 7 Mg (1 at 3.08, 3 at 3.25 and 3 at 3.37 Å)"}, "lowest_mixture_of_other_formulas": [{"formula": "MgAgIn", "space_group": "P-62m", "share_of_atoms": 0.333, "formation_energy_eV_per_atom": -0.159, "structure_is_from": "Alexandria"}, {"formula": "Mg5Ag6In", "space_group": "Immm", "share_of_atoms": 0.333, "formation_energy_eV_per_atom": -0.198, "structure_is_from": "Alexandria"}, {"formula": "MgAg2In", "space_group": "Fm-3m", "share_of_atoms": 0.333, "formation_energy_eV_per_atom": -0.159, "structure_is_from": "the Materials Project"}], "energy_above_that_mixture_meV_per_atom": 20}, "notes_on_the_results": {"notes": ["The relaxed crystal is itself among the listed phases, one from Alexandria.", "No lower state came from starting with parallel spins."]}, "run_times": {"relaxation_and_ground_state": ["The learned potential PET-MAD, first guess at the structure, which DFT may not use (9 atoms): 11 s on 4 vCPUs (AMD EPYC).", "r²SCAN single point, 5 runs (9 atoms): from 9 s (75 k-points, spin-polarised) to 16 s (576 k-points) on 4 vCPUs (AMD EPYC), summing to 58 s.", "r²SCAN relaxation (9 atoms, 243 k-points, 5 steps): 8 s on 16 vCPUs (AMD EPYC).", "r²SCAN single point with band energies (9 atoms, 375 k-points, bands at 161 k-points): 12 s on 16 vCPUs (AMD EPYC).", "Together these used 9.9 vCPU-minutes."]}}